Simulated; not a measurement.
{"formula": "Nd2Pd2O7", "space_group": "Fd-3m", "property": "relaxed structure and formation energy", "method": {"name": "r²SCAN", "program": "our DFT code", "known_error": "On compounds of trivalent lanthanides with 4f in the core in our tests, it missed measured volumes by 1.5% and five formation enthalpies by 0.1 eV per atom on average. Its competing phases and elements may have used any of our builds. Put on one zero, their energies agreed within 0.13 meV per atom in nine of ten, but about one magnetic run in fifty ended in another state."}, "notes": ["A learned potential took the relaxation's first steps, and DFT finished it. No distortion of lower symmetry was looked for, except any that an order of spins or orbitals brings, so the crystal may be unstable against one.", "The hull is built from a list of measured and predicted phases of these elements, in the same method. Most of those were relaxed by a learned potential and then loosely by DFT, which in a few left the potential's cell as it was.", "A label such as O1 counts that element's sites, in the structure's order.", "The formation energy is relative to double hcp Nd, fcc Pd (ferromagnetic in r²SCAN, unlike the real metal; the moments lower that metal by about 10 meV per Pd atom) and O₂ molecules.", "Our list of phases has no other structure of this formula, so none was compared.", "Nd is calculated as trivalent, with its 4f electrons held in the core, so their moment and levels are left out. Its PAW file is pslibrary's, regenerated with an added f projector that was set by agreement with VASP.", "Holding 4f in the core leaves false steps in formation energy from one lanthanide to the next. In our tests against measurement, and relative to La₂O₃, the sesquioxides in plain r²SCAN are bound too weakly by 0.4 eV for each Pr, 0.25 for Nd and 0.1 for Sm, and too strongly by up to 0.1 for Tb to Er and 0.2 for Tm. Gd's and Lu's, with 4f in the valence, are 0.15 and 0.2 too weak on that scale. The steps are smaller in alloys. The energy above the hull mostly cancels these steps. A frozen 4f shell overstates the lanthanides' contraction. In our r²SCAN tests against measured cells, insulators' volumes were typically 2% too large with Pr or Nd and 1 to 2% too small with Dy to Tm, against 0.5% too large with Y, La or Lu."], "caution": "Some of these results are doubtful; see the notes after them.", "structure": {"origin_choice": 2, "cell": {"a": 10.392}, "sites": [["Nd", "16c", 0, 0, 0], ["Pd", "16d", 0.5, 0.5, 0.5], ["O", "8a", 0.125, 0.125, 0.125], ["O", "48f", 0.4174, 0.125, 0.125]], "relaxed_in": "r²SCAN", "before_relaxation": {"source": "a calculated one from the Alexandria database", "space_group": "Fd-3m", "origin_choice": 2, "cell": {"a": 10.495}, "sites": [["Nd", "16c", 0, 0, 0], ["Pd", "16d", 0.5, 0.5, 0.5], ["O", "8a", 0.125, 0.125, 0.125], ["O", "48f", 0.4152, 0.125, 0.125]]}}, "values": {"formation_energy_eV_per_atom": -2.016, "energy_above_hull_meV_per_atom": 0, "band_gap_eV": 0.93, "gap_is_direct": false, "least_direct_gap_eV": 1.37, "density_g_per_cm3": 7.26, "volume_Å3_per_atom": 12.75, "magnetic_order_without_4f_moments": "none", "dimensions_of_bonding": 3, "is_polar": false, "nearest_neighbours_Å": {"Pd–O": 2.03, "Nd–O": 2.25}, "neighbours": {"Nd": "8 O (2 at 2.25 and 6 at 2.53 Å, the nearest two 180° apart)", "Pd": "6 O at 2.03 Å [PdO₆ octahedron, angles 82 to 98°]", "O1": "4 Nd at 2.25 Å", "O2": "2 Pd at 2.03 Å (130° apart) and 2 Nd at 2.53 Å"}, "shortest_distances_of_other_pairs_Å": {"Nd–Nd": 3.67, "Nd–Pd": 3.67, "Pd–Pd": 3.67}, "lowest_mixture_of_other_formulas": [{"formula": "NdPd2O4", "space_group": "I4_1/a", "share_of_atoms": 0.477, "formation_energy_eV_per_atom": -1.747, "structure_is_from": "the Materials Project"}, {"formula": "Nd5Pd2O12", "space_group": "C2/m", "share_of_atoms": 0.432, "formation_energy_eV_per_atom": -2.599, "structure_is_from": "Alexandria"}, {"formula": "O2", "space_group": "C2/m", "share_of_atoms": 0.091, "formation_energy_eV_per_atom": -0.028, "structure_is_from": "the Materials Project"}], "energy_above_that_mixture_meV_per_atom": -58}, "notes_on_the_results": {"notes": ["Through its 8 O, Nd shares edges with 6 Nd and 6 Pd. Through its 6 O, Pd shares edges with 6 Nd, and corners with 6 Pd (Pd–O–Pd 130°).", "The relaxed crystal is itself among the listed phases, one built by analogy with a form of Nd₂Pt₂O₇.", "No moments survive from a start with parallel spins.", "The band gap is indirect, from X to Γ. The least direct gap lies at a point near k = (0.44, 0, 0). Here k is in the reciprocal axes of the conventional cell.", "In our tests on compounds of Rh, Ir, Pd, Pt or Au with oxygen or a halogen, so narrow a gap in r²SCAN was typically 45 to 65% narrower than HSE06's, which may itself be too wide."]}, "run_times": {"relaxation_and_ground_state": ["The learned potential PET-OMat, first guess at the structure, which DFT may not use (22 atoms): 11 s on 4 vCPUs (AMD EPYC).", "Our DFT code, r²SCAN single point, 3 runs (22 atoms): from 11 s (5×5×5 k-mesh) to 32 s (4×4×4 k-mesh, spin-polarised) on 4 vCPUs (Intel Xeon), summing to 56 s.", "Our DFT code, r²SCAN relaxation (22 atoms, 4×4×4 k-mesh, 5 steps): 12 s on 4 vCPUs (Intel Xeon).", "Our DFT code, r²SCAN single point with band energies (22 atoms, 5×5×5 k-mesh, bands at 33 k-points): 8 s on 16 vCPUs (Intel Xeon).", "Our DFT code, r²SCAN single point with band energies (22 atoms, 5×5×5 k-mesh, bands at 13 k-points): 14 s on 4 vCPUs (Intel Xeon).", "Together these used 8.3 vCPU-minutes."]}}